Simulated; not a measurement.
{"material": "I4₁/amd MoB(001) on P6/mmm YSi₂(10-10)", "family": "joints between two conductors", "design": {"substrate": "YSi2 P6/mmm", "film": "MoB", "fit": 1}, "method": "One abrupt interface between two stoichiometric slabs in vacuum, at 0 K, with the film strained to the substrate. Indices are on the axes of each space group's standard setting. Each crystal was relaxed beforehand in r²SCAN+rVV10 in VASP. The learned potential PET-MAD ranked its faces and endings, and with D3 chose the arrangement, and but for magnetic metals and some other magnets set the film's thinning and inner displacements and each slab's far face, which DFT holds as they are. r²SCAN+rVV10 in our DFT code (PAW, 480 eV, dipole correction) relaxed up to 6 Å on each side of the interface, and the same atoms of each slab alone, for up to three pairs of endings. The values are those of the pair with the highest work of separation less the cost of its two cuts, which is the potential's less what the bare slabs gain in DFT.", "check_against_measurements": {"summary": "The works were compared with published values for 30 pairs. The 6 pairs of solid elements, whose values rest on estimated surface energies, were 0.27 J/m² off (root mean square), but the 24 of a metal on a carbide, nitride or boride, mostly measured as liquid drops and then raised by 28% (the median by which the solid metals' calculated surface energies exceed their liquids' measured surface tensions), were 1.3 J/m² too high on average, and their differences hardly beat predicting none (1.15 against 1.26 J/m²). The work functions of 41 faces, nearly all of elements, were 0.31 eV off, and 0.11 eV too low on average. Works between other compounds, and the distance, are unchecked. About a fifth of the library was added after this comparison: most of its magnets, ordered alloys and semimetals, every crystal of over 24 atoms, and those with Pr, Nd or a noble gas.", "properties": {"work of separation": {"bar": "missed, with an error in a change of 1.18 J/m², against a bar of 0.45 and 1.44 for predicting no change", "least_change_taken_as_resolved": "1.45 J/m²"}, "contact potential": {"bar": "missed, with an error in a change of 0.41 eV, against a bar of 0.30 and 0.82 for predicting no change", "least_change_taken_as_resolved": "0.45 eV"}}}, "warnings": ["Nothing tests how far the two crystals would react in time, or whether this interface could be grown. Other faces, endings or oxygen contents can give very different values."], "substrate": {"formula": "YSi2", "space_group": "P6/mmm", "lattice_lengths_A": [4.067, 4.067, 3.975], "face": "(10-10)", "cells_in_the_ending": 1, "outer_planes_before_relaxing": "Si, Y at 1.2 Å, Si at 2.3 Å", "on_the_relaxed_bare_face": "each element's outermost atom lies at a depth of 0.0 Å for Si and 1.1 Å for Y", "bare_work_function_eV": 4.57}, "film": {"formula": "MoB", "space_group": "I4_1/amd", "lattice_lengths_A": [3.115, 3.115, 16.951], "face": "(001)", "cells_in_the_ending": 1, "outer_planes_before_relaxing": "B, Mo at 0.7 Å, Mo at 2.5 Å", "on_the_relaxed_bare_face": "each element's outermost atom lies at a depth of 0.0 Å for B and 0.4 Å for Mo", "note": "The lattice lengths are the unstrained crystal's, and the bare levels the strained film's.", "bare_work_function_eV": 4.68}, "fit": "8 cells of MoB(001) on 5 of YSi₂(10-10), with [110] along [1-21-6], in 80.8 Å² and 156 atoms; the film is strained by +3.2% and +0.9% in the plane and −1.3% along its normal", "values": {"work_of_separation_J_per_m2": 2.97, "shortest_distance_across_A": 1.99, "contact_potential_eV": 0.11}, "standard_errors": {}, "definitions": {"work_of_separation_J_per_m2": "The energy to part the interface into two relaxed slabs, with the film still strained.", "shortest_distance_across_A": "The shortest distance between an atom of the substrate and one of the film.", "contact_potential_eV": "The film's work function less the substrate's, on the bare faces that join."}, "search": ["the learned potential PET-MAD, with D3's dispersion, relaxed 32 placings, and has a work of separation of 3.10 J/m² for this one", "YSi₂ ends, before relaxing and in one cell of its face, in Si, Y at 1.2 Å, Si at 2.3 Å", "MoB ends, before relaxing and in one cell of its face, in B, Mo at 0.7 Å, Mo at 2.5 Å"], "other_endings": [], "bonding": "shortest distance across 1.99 Å (B–Si, the film's atom first); contacts within 1.17 times their covalent radii and 0.7 Å of both atoms' shortest: B–Si 9.9 per nm² at 1.99–2.23 Å, Mo–Si 11.1 per nm² at 2.39–2.68 Å, B–Y 1.2 per nm² at 2.60 Å", "structure": {"cell_A": [[-7.951, 4.067, 0.0], [-3.975, -8.133, 0.0], [0.0, 0.0, 38.4]], "symbols": "Si Y Si Si Y Si Si Y Si Si Y Si Si Y Si Si Y Si Si Y Si Si Y Si Si Y Si Si Y Si Si Y Si Si Y Si Si Y Si Si Y Si Si Y Si Si Y Si Si Y Si Si Y Si Si Y Si Si Y Si B Mo Mo B B Mo Mo B B Mo Mo B B Mo Mo B B Mo Mo B B Mo Mo B B Mo Mo B B Mo Mo B B Mo Mo B B Mo Mo B B Mo Mo B B Mo Mo B B Mo Mo B B Mo Mo B B Mo Mo B B Mo Mo B B Mo Mo B B Mo Mo B B Mo Mo B B Mo Mo B B Mo Mo B B Mo Mo B B Mo Mo B B Mo Mo B", "substrate_atoms": 60, "positions_from_the_learned_potential_A": [[-5.96, -0.0, 6.6], [-7.95, -2.03, 7.69], [-5.96, -4.07, 8.88], [-5.96, -2.04, 10.08], [-7.95, -4.07, 11.28], [-5.96, -2.03, 12.4], [-5.96, -0.0, 13.57], [-7.96, -1.99, 14.72], [-6.06, -4.06, 15.89], [-5.96, -2.02, 17.06], [-7.96, -3.98, 18.42], [-5.5, -1.6, 19.3], [-9.94, -4.07, 6.6], [-7.95, 2.03, 7.69], [-5.96, -0.0, 8.88], [-5.96, 2.03, 10.08], [-7.95, -0.0, 11.28], [-5.96, 2.03, 12.4], [-9.94, -4.07, 13.57], [-7.93, 2.04, 14.71], [-5.92, 0.02, 15.9], [-5.96, 2.09, 17.04], [-7.89, -0.08, 18.23], [-6.2, 1.91, 19.34], [-1.99, -0.0, 6.6], [-3.97, -2.03, 7.69], [-9.94, -0.0, 8.88], [-1.99, -2.04, 10.08], [-3.98, -4.07, 11.28], [-1.99, -2.03, 12.4], [-1.99, -0.0, 13.57], [-3.98, -2.04, 14.74], [-2.01, -3.98, 15.93], [-1.99, -2.0, 17.23], [-4.15, -4.17, 18.09], [-2.97, -2.07, 19.35], [-5.96, -4.07, 6.6], [-7.95, -6.1, 7.69], [-1.99, -0.0, 8.88], [-5.96, -6.1, 10.08], [-3.98, -0.0, 11.28], [-5.96, -6.1, 12.4], [-5.96, -4.07, 13.57], [-3.98, 2.03, 14.7], [-1.97, -0.04, 15.93], [-5.96, -6.1, 17.04], [-3.95, 0.42, 18.25], [-5.57, -6.32, 19.36], [-9.94, -0.0, 6.6], [-3.97, -6.1, 7.69], [-9.94, -4.07, 8.88], [-9.94, -2.04, 10.08], [-0.0, -0.0, 11.28], [-9.94, -2.03, 12.4], [-9.94, -0.0, 13.57], [-3.98, -6.08, 14.72], [-9.91, -4.01, 15.91], [-9.93, -1.98, 17.08], [-11.81, -4.12, 18.22], [-10.08, -1.6, 19.35], [-2.83, 1.22, 31.8], [-5.81, -4.89, 31.47], [-2.83, 1.21, 29.59], [-5.81, -4.89, 28.98], [-7.3, -5.4, 27.9], [-6.31, -3.36, 27.22], [-7.29, -5.41, 25.48], [-6.29, -3.35, 24.8], [-4.82, 2.22, 23.75], [-7.8, -3.88, 23.15], [-4.78, 2.24, 21.27], [-7.81, -3.88, 20.94], [-6.8, 3.25, 31.8], [-9.79, -2.85, 31.47], [-6.81, 3.25, 29.59], [-9.79, -2.85, 28.98], [-11.28, -3.36, 27.9], [-10.29, -1.33, 27.22], [-11.28, -3.35, 25.46], [-10.3, -1.33, 24.76], [-0.84, 0.2, 23.73], [-3.83, -5.89, 23.03], [-0.85, 0.24, 21.27], [-3.84, -5.92, 20.52], [-3.82, -5.9, 31.8], [-2.83, -3.87, 31.47], [-3.82, -5.9, 29.59], [-2.83, -3.87, 28.98], [-4.32, -4.38, 27.9], [-3.33, -2.34, 27.22], [-4.31, -4.38, 25.46], [-3.34, -2.34, 24.8], [-5.8, -4.87, 23.74], [-4.81, -2.84, 23.07], [-5.82, -4.83, 21.25], [-4.81, -2.89, 20.72], [-4.82, -2.85, 31.8], [-3.82, -0.82, 31.47], [-4.82, -2.85, 29.59], [-3.83, -0.82, 28.98], [-5.32, -1.33, 27.9], [-4.32, 0.71, 27.22], [-5.32, -1.31, 25.45], [-4.33, 0.71, 24.77], [-6.81, -1.83, 23.73], [-5.84, 0.21, 23.03], [-6.85, -1.86, 21.26], [-5.83, 0.18, 20.51], [-7.8, -3.87, 31.8], [-6.8, -1.84, 31.47], [-7.8, -3.87, 29.59], [-6.81, -1.84, 28.98], [-8.3, -2.35, 27.9], [-7.3, -0.31, 27.22], [-8.3, -2.33, 25.47], [-7.31, -0.31, 24.76], [-9.8, -2.85, 23.74], [-8.81, -0.82, 23.06], [-9.78, -2.93, 21.3], [-8.77, -0.83, 20.76], [-8.79, -0.82, 31.8], [-7.8, 1.21, 31.47], [-8.79, -0.82, 29.59], [-7.8, 1.21, 28.98], [-9.29, 0.7, 27.9], [-8.3, 2.74, 27.22], [-9.29, 0.69, 25.47], [-8.3, 2.74, 24.8], [-2.84, -3.87, 23.72], [-1.85, -1.84, 23.13], [-2.8, -3.84, 21.15], [-1.77, -1.78, 20.92], [-1.83, -1.83, 31.8], [-0.84, 0.2, 31.47], [-1.84, -1.84, 29.59], [-0.84, 0.2, 28.98], [-2.34, -0.31, 27.9], [-5.32, -6.41, 27.22], [-2.34, -0.3, 25.47], [-5.3, -6.4, 24.77], [-3.83, -0.8, 23.74], [-2.81, 1.23, 23.09], [-3.83, -0.78, 21.28], [-2.87, 1.22, 20.79], [-5.81, 0.2, 31.8], [-4.82, 2.23, 31.47], [-5.81, 0.2, 29.59], [-4.82, 2.23, 28.98], [-6.31, 1.72, 27.9], [-9.29, -4.38, 27.22], [-6.31, 1.7, 25.46], [-9.3, -4.39, 24.81], [-7.81, 1.2, 23.73], [-6.81, 3.22, 23.09], [-7.78, 1.23, 21.23], [-6.82, 3.26, 20.78]], "relaxed_positions_A": [[-5.96, -0.0, 6.6], [-7.95, -2.03, 7.69], [-5.96, -4.07, 8.88], [-5.96, -2.04, 10.08], [-7.95, -4.07, 11.28], [-5.96, -2.03, 12.4], [-5.96, 0.0, 13.57], [-7.96, -2.02, 14.68], [-6.07, -4.06, 15.86], [-5.98, -2.05, 17.05], [-7.96, -3.99, 18.39], [-5.54, -1.63, 19.31], [-9.94, -4.07, 6.6], [-7.95, 2.03, 7.69], [-5.96, -0.0, 8.88], [-5.96, 2.03, 10.08], [-7.95, -0.0, 11.28], [-5.96, 2.03, 12.4], [-9.94, -4.07, 13.57], [-7.92, 2.06, 14.69], [-5.93, 0.02, 15.86], [-5.94, 2.12, 17.03], [-7.87, -0.03, 18.16], [-6.17, 1.94, 19.34], [-1.99, -0.0, 6.6], [-3.97, -2.03, 7.69], [-9.94, -0.0, 8.88], [-1.99, -2.04, 10.08], [-3.98, -4.07, 11.28], [-1.99, -2.03, 12.4], [-1.99, 0.0, 13.57], [-3.99, -2.04, 14.74], [-1.98, -3.95, 15.91], [-1.96, -1.97, 17.29], [-4.12, -4.14, 18.03], [-3.01, -2.08, 19.44], [-5.96, -4.07, 6.6], [-7.95, -6.1, 7.69], [-1.99, -0.0, 8.88], [-5.96, -6.1, 10.08], [-3.98, -0.0, 11.28], [-5.96, -6.1, 12.4], [-5.96, -4.07, 13.57], [-3.98, 2.04, 14.66], [-1.94, -0.04, 15.91], [-5.97, -6.08, 17.05], [-3.96, 0.3, 18.11], [-5.59, -6.31, 19.37], [-9.94, -0.0, 6.6], [-3.97, -6.1, 7.69], [-9.94, -4.07, 8.88], [-9.94, -2.04, 10.08], [-0.0, -0.0, 11.28], [-9.94, -2.03, 12.4], [-9.94, 0.0, 13.57], [-3.96, -6.08, 14.7], [-9.88, -3.99, 15.87], [-9.9, -1.97, 17.07], [-11.77, -4.05, 18.18], [-10.07, -1.55, 19.35], [-2.84, 1.25, 31.89], [-5.82, -4.85, 31.56], [-2.84, 1.25, 29.68], [-5.82, -4.85, 29.07], [-7.31, -5.36, 28.0], [-6.32, -3.32, 27.31], [-7.31, -5.36, 25.56], [-6.31, -3.32, 24.87], [-4.82, 2.27, 23.84], [-7.8, -3.84, 23.19], [-4.8, 2.27, 21.32], [-7.81, -3.84, 20.98], [-6.81, 3.29, 31.89], [-9.79, -2.81, 31.56], [-6.81, 3.28, 29.68], [-9.8, -2.82, 29.07], [-11.29, -3.32, 28.0], [-10.29, -1.29, 27.31], [-11.29, -3.32, 25.53], [-10.29, -1.29, 24.83], [-0.86, 0.23, 23.82], [-3.83, -5.86, 23.11], [-0.85, 0.28, 21.32], [-3.83, -5.87, 20.63], [-3.83, -5.86, 31.89], [-2.84, -3.83, 31.56], [-3.83, -5.87, 29.68], [-2.84, -3.83, 29.07], [-4.33, -4.34, 28.0], [-3.34, -2.31, 27.31], [-4.32, -4.35, 25.54], [-3.34, -2.31, 24.85], [-5.82, -4.84, 23.83], [-4.83, -2.82, 23.15], [-5.82, -4.82, 21.31], [-4.81, -2.84, 20.84], [-4.82, -2.81, 31.89], [-3.83, -0.78, 31.56], [-4.83, -2.82, 29.68], [-3.83, -0.78, 29.07], [-5.33, -1.29, 28.0], [-4.33, 0.74, 27.31], [-5.33, -1.29, 25.54], [-4.33, 0.74, 24.85], [-6.82, -1.8, 23.83], [-5.84, 0.25, 23.13], [-6.84, -1.8, 21.31], [-5.81, 0.23, 20.74], [-7.81, -3.83, 31.89], [-6.81, -1.8, 31.56], [-7.81, -3.83, 29.68], [-6.82, -1.8, 29.07], [-8.31, -2.31, 28.0], [-7.31, -0.27, 27.31], [-8.31, -2.29, 25.55], [-7.32, -0.27, 24.83], [-9.79, -2.82, 23.83], [-8.81, -0.78, 23.12], [-9.79, -2.87, 21.33], [-8.76, -0.78, 20.79], [-8.8, -0.78, 31.89], [-7.81, 1.25, 31.56], [-8.8, -0.78, 29.68], [-7.81, 1.25, 29.07], [-9.3, 0.74, 28.0], [-8.31, 2.78, 27.31], [-9.29, 0.73, 25.55], [-8.31, 2.78, 24.86], [-2.83, -3.83, 23.81], [-1.85, -1.81, 23.18], [-2.82, -3.85, 21.25], [-1.79, -1.75, 20.98], [-1.84, -1.8, 31.89], [-0.85, 0.24, 31.56], [-1.84, -1.8, 29.68], [-0.85, 0.23, 29.07], [-2.34, -0.28, 28.0], [-5.32, -6.37, 27.31], [-2.34, -0.27, 25.55], [-5.32, -6.37, 24.83], [-3.83, -0.78, 23.83], [-2.84, 1.27, 23.15], [-3.86, -0.74, 21.35], [-2.88, 1.23, 20.84], [-5.82, 0.24, 31.89], [-4.82, 2.27, 31.56], [-5.82, 0.23, 29.68], [-4.83, 2.27, 29.07], [-6.32, 1.76, 28.0], [-9.3, -4.34, 27.31], [-6.32, 1.75, 25.55], [-9.31, -4.34, 24.86], [-7.82, 1.25, 23.82], [-6.81, 3.27, 23.15], [-7.77, 1.26, 21.26], [-6.82, 3.31, 20.82]], "largest_force_eV_per_A": 0.056}, "run_times": ["structure search with the learned potential PET-MAD and D3 (156 atoms): 178 s on 16 vCPUs (Intel Xeon).", "r²SCAN+rVV10 relaxation of a slab in our DFT code, 3 runs (60 to 156 atoms): 58 to 638 s each on 16 vCPUs (Intel Xeon).", "r²SCAN+rVV10 single point of a slab in our DFT code, 3 runs (60 to 156 atoms): 29 to 328 s each on 16 vCPUs (AMD EPYC, Intel Xeon)."]}